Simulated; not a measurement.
{"step": "Ru(acac)2(CO)2* → Ru(acac)2(CO)* + CO*", "covered_by": "O*, 12 in the cell, or 7.5 a nm²", "abbreviations": {"acac": "acetylacetonate, C5H7O2"}, "face": "Ru(0001)", "about": "Part of a network of reactions for the thermal atomic layer deposition of Ru on itself. The slab was cut from the crystal at rev-vdW-DF2's lattice (a = 2.711, c = 4.276 Å), and is 6.4 Å thick, with its lowest 50% of atoms held. In rev-vdW-DF2's tests of this slab with Cl, CO and an adatom, a finer k-mesh than the energies' moved an energy of adsorption by up to 0.01 eV (0.5%), a wider cell (where the site was the same) by 0.01 eV (0.6%), and more held layers by 0.07 eV (3.3%), where the percentages are of those energies' mean size.", "method": "Plane-wave PAW DFT in our DFT code. rev-vdW-DF2 made the structures and vibrations, from starts that learned potentials proposed, and r²SCAN+rVV10, optB88-vdW and RPBE are single points on those structures. optB88-vdW is close kin to rev-vdW-DF2, so their agreement shows little. RPBE has no dispersion, so it binds large fragments too weakly, to the slab and to each other. A star marks what is adsorbed. Energies are electronic, with no zero-point energy unless they say so. PET-MAD ran with D3 dispersion. The slab is Ru100, with its lowest 50 atoms held, in a cell of 1.59 nm² by 27.5 Å, with a dipole correction. Its k-mesh is 2×2 shifted for structures and 3×3 shifted for energies, which are extrapolated from a Gaussian smearing of 0.2 eV. Each energy had a search for lower electronic states. rev-vdW-DF2's also tested for a magnet, and the other methods have spin only where it found one. In a bond or a structure the slab's atoms are marked (s) and the layer's (l), and z is from the slab's highest atom under the layer alone. Atoms count as bonded within 1.22 times the sum of their covalent radii plus 0.1 Å, and hollows of different stacking aren't told apart. Wavenumbers are with the slab held still, so by the reduced mass the stretch of a bond to one of its atoms is too low, by up to about half where that atom is much the lighter. The layer is held still too, so the stretch of a heavy atom's bond to one of its light atoms can be several times too low. The layer's copies are spectators, and whatever the equation names is added to them. Every structure has that same count, which stay whole on the slab but are arranged anew, and its energy is taken against the layer alone, as its own search arranged it, which needn't be the lowest way. What is added can squeeze the spectators into the rest of a small cell, which can cost more than on a wide face at this coverage. Only a metal atom that is added, bare or in a complex, may bond to spectators, and not if one of its ligands is their like. Any other bond to one counts as another species, and so as another step. Whether such a layer would form, or last at a process's temperature, isn't tested here. Each reactant and product is at its lowest found, in a cell of its own with the whole layer. But Ru(acac)2(CO)2* was sought by landing the free molecule, so a lower form may lie behind a barrier. A path may pass through such a form, and the values still count from the given one.", "the_layer_alone_in_rev-vdW-DF2": {"copies_by_their_bonds": {"O to 3 Ru": 12}}, "search": "The learned potential PET-MAD began 18 scans and 40 guesses with the bonds half made, tried tops in 80 further arrangements of the spectators, and refined the lowest. DFT tried 3 of its lowest paths, and a lower one may exist. Moves between sites, of the spectators too, are taken to be faster than the step.", "known_errors": ["Against 15 barriers of small molecules on Ru, Rh, Ir and NiAl, derived from measurements (three are those of functionals that match molecular beams, one of them RPBE), the mean absolute error was 0.41 eV (46% of the mean size) in rev-vdW-DF2, 0.50 (55%) in r²SCAN+rVV10, 0.35 (39%) in optB88-vdW and 0.16 (18%) in RPBE. On average rev-vdW-DF2 put the 7 from the gas 0.56 eV (77%) too low, the 5 splittings on the surface 0.29 eV (31%) too low and the 3 recombinations 0.28 eV (22%) too high. In rev-vdW-DF2, 29 differences between them of over 0.2 eV (0.87 on average) were 58% off, and 86% had the right sign. So rev-vdW-DF2 missed our pass mark (0.2 eV and 25%, with differences under 50% off and 85% right in sign). RPBE met it. Trends between faces are barely tested. No measured case had a halogen, a precursor or a large ligand, or was on Mo or a silicide.", "In all 26 whole reactions that were checked against tabulated enthalpies (of metal halides, carbonyls and RuO₄), all four methods put the way from the gaseous precursor to the film too far uphill, by a mean 1.6 to 1.9 eV a molecule (47% to 57% of the mean size). Their spread doesn't show this error, and how it's shared among the steps is unknown.", "That check is of clean faces. Among spectators only two values were checked, water's binding among O on Ru and CO's barrier to burning among O on Rh (with 0.44 of a layer, against the measured 0.5), and the mean absolute error was 0.18 eV (20% of the mean size) in rev-vdW-DF2, 0.33 (37%) in r²SCAN+rVV10, 0.18 (21%) in optB88-vdW and 0.27 (30%) in RPBE. These are too few for a pass.", "A lower arrangement may exist. A fragment that is no step's reactant has seldom had such a start.", "Of 161 random states and tops on covered faces, a search twice as long from another seed found one lower by over 0.1 eV for 29 (18%), by 1.12 eV at most, and only a higher one for 25. It found one for 1 of the 2 that had none.", "In 14 random cases with no spin in the narrower cells, VASP's r²SCAN+rVV10 gave the saddles' heights over their two ends within 0.008 eV of this program's on average (1.0% of their mean size), and 0.04 eV at worst."], "outcome": "The top is a saddle that was converged on DFT's forces, with a negative curvature along its mode. DFT relaxations from its two sides gave the structures before and after it. Those could stop at 0.05 eV/Å, so either may be a shelf and no true minimum.", "top_above_the_reactants_eV": {"covered": {"rev-vdW-DF2": 0.37, "r²SCAN+rVV10": 0.43, "optB88-vdW": 0.36, "RPBE": 0.44, "range": "0.08 eV, 20% of their mean size (0.07 eV without RPBE)"}, "clean": {"rev-vdW-DF2": 0.1, "r²SCAN+rVV10": 0.24, "optB88-vdW": 0.02, "RPBE": 0.04}}, "top_above_the_free_molecule_eV": {"covered": {"rev-vdW-DF2": -1.59, "r²SCAN+rVV10": -2.25, "optB88-vdW": -1.59, "RPBE": 2.16, "range": "4.41 eV, 232% of their mean size (0.66 eV without RPBE)", "signs": "differ, but only by RPBE's"}, "clean": {"rev-vdW-DF2": -2.78, "r²SCAN+rVV10": -3.46, "optB88-vdW": -2.74, "RPBE": 0.56}}, "rise_of_the_top_from_the_clean_face_eV": {"rev-vdW-DF2": 1.19, "r²SCAN+rVV10": 1.21, "optB88-vdW": 1.15, "RPBE": 1.6, "range": "0.45 eV, 35% of their mean size (0.06 eV without RPBE)", "signs": "agree"}, "rates": {"about": "By transition-state theory, at kT/h over the highest in free energy of the top and the two sides, with no tunnelling, diffusion or count of equivalent paths. Where two fragments meet, a constant is per site, and is to be multiplied by both coverages. The adsorbate's atoms vibrate harmonically on a rigid slab, with imaginary modes and those under 50 cm⁻¹ raised to that, which understates the entropy of what is loosely bound. They leave out the layer's own vibrations and the entropy of its arrangements. The products apart have no energy here, so no rise to them is counted.", "°C": [200, 300, 400], "forward": {"rev-vdW-DF2_zero_point_change_to_the_top_eV": -0.01, "rev-vdW-DF2_prefactor_over_the_top_at_300_°C_per_s": "5.6e+12", "log10_rate_constant_per_s": {"rev-vdW-DF2": [8.9, 9.6, 10.1], "r²SCAN+rVV10": [8.3, 9.1, 9.6], "optB88-vdW": [8.9, 9.6, 10.1], "RPBE": [8.2, 9.0, 9.6], "range": [0.7, 0.6, 0.5], "range_without_RPBE": [0.6, 0.5, 0.5]}}, "from_the_gas": {"about": "Of an ideal gas that is trapped at every collision, and then either leaves or takes this step, on 15 sites a nm². It assumes a free way to where the path begins, which may be a ready hole in the layer, so the real chance may be orders of magnitude lower.", "collisions_per_site_and_s_at_10_Pa": [4300.0, 3900.0, 3600.0], "log10_chance_per_collision_if_the_way_in_is_free": {"rev-vdW-DF2": [0.0, 0.0, 0.0], "r²SCAN+rVV10": [0.0, 0.0, 0.0], "optB88-vdW": [0.0, 0.0, 0.0], "RPBE": [-32.1, -28.1, -25.2], "range": [32.1, 28.1, 25.2], "range_without_RPBE": [0.0, 0.0, 0.0]}}}, "in_rev-vdW-DF2": {"apart": {"Ru(acac)2(CO)2*": "Ru to 1 Ru; O to 1 Ru (×3); C to 1 Ru (×2); H to 1 Ru; C to 2 Ru"}, "along_the_path": {"before": {"eV_against_the_top_on_the_structures_mesh": -0.33, "parting_Ru1–C32_Å": 2.08, "bonded": "Ru to 1 Ru; C to 1 Ru (×4); O to 1 Ru (×3)"}, "top": {"eV_against_the_top_on_the_structures_mesh": 0.0, "parting_Ru1–C32_Å": 2.74, "bonded": "Ru to 1 Ru; C to 1 Ru (×3); O to 1 Ru (×2); C to 2 Ru"}, "after": {"eV_against_the_top_on_the_structures_mesh": -0.12, "parting_Ru1–C32_Å": 3.16, "bonded": "Ru to 2 Ru; C to 1 Ru (×3); O to 1 Ru (×2); C to 3 Ru"}}, "at_the_top": {"bonds_to_the_slab_Å": {"Ru1–Ru(s)": [2.91], "C6–Ru(s)": [2.32], "O7–Ru(s)": [2.04], "C8–Ru(s)": [2.24], "C10–Ru(s)": [2.38], "O15–Ru(s)": [2.09], "C32–Ru(s)": [1.92, 2.34]}, "own_bonds_Å": {"C2–C6": 1.51, "Ru1–O7": 2.08, "C6–O7": 1.4, "C6–C8": 1.48, "C8–C10": 1.42, "C10–C11": 1.5, "Ru1–O15": 2.1, "C10–O15": 1.36, "C16–C20": 1.51, "Ru1–O21": 2.04, "C20–O21": 1.29, "C20–C22": 1.4, "C22–C24": 1.41, "C24–C25": 1.5, "Ru1–O29": 2.03, "C24–O29": 1.28, "Ru1–C30": 1.84, "C30–O31": 1.16, "C32–O33": 1.18}, "bader_charge_e": -0.66, "bader_charges_e": {"Ru1": 1.19, "C2": 0.04, "C6": 0.42, "O7": -1.0, "C8": -0.11, "C10": 0.5, "C11": -0.0, "O15": -1.06, "C16": 0.02, "C20": 0.71, "O21": -1.06, "C22": -0.05, "C24": 0.76, "C25": 0.02, "O29": -1.07, "C30": 0.94, "O31": -1.1, "C32": 0.72, "O33": -1.07}, "work_function_eV": {"the_layer_alone": 6.06, "with_it": 4.88}, "wavenumbers_cm-1": "105i 41 47 55 67 73 86 95 96 105 113 116 122 164 188 201 207 216 231 245 253 256 263 275 288 294 299 301 339 365 383 419 425 429 444 462 505 508 535 546 559 578 588 604 644 651 676 772 807 840 887 927 936 938 979 986 1000 1004 1011 1015 1018 1056 1154 1179 1185 1257 1267 1335 1344 1345 1349 1371 1387 1406 1412 1417 1420 1428 1433 1444 1450 1505 1540 1791 1972 2596 2923 2942 2949 2953 3008 3013 3017 3043 3048 3054 3055 3058 3114", "to_the_nearest_spectators_Å": ["H14–O(l) 2.50", "H27–O(l) 2.51", "H9–O(l) 2.55"], "structure_Å": "Ru1 0.00 0.00 2.62; C2 3.81 0.68 3.21; H3 3.24 0.51 4.13; H4 4.81 0.24 3.31; H5 3.92 1.76 3.05; C6 3.04 0.05 2.07; O7 1.81 0.69 1.88; C8 2.98 -1.43 2.08; H9 3.89 -1.90 2.47; C10 1.86 -2.30 2.02; C11 1.95 -3.70 2.54; H12 1.39 -4.47 1.92; H13 1.38 -3.75 3.49; H14 2.98 -4.06 2.68; O15 0.56 -1.89 1.91; C16 1.64 -1.71 6.24; H17 1.81 -0.79 6.81; H18 2.61 -2.00 5.79; H19 1.30 -2.50 6.92; C20 0.64 -1.44 5.15; O21 1.06 -0.59 4.26; C22 -0.60 -2.08 5.15; H23 -0.79 -2.79 5.96; C24 -1.64 -1.88 4.22; C25 -2.90 -2.70 4.32; H26 -3.76 -2.10 4.01; H27 -2.82 -3.54 3.61; H28 -3.05 -3.10 5.32; O29 -1.62 -1.05 3.26; C30 -0.42 1.61 3.42; O31 -0.62 2.58 4.01; C32 -2.39 0.82 1.57; O33 -3.16 0.97 2.45; Ru(s) -1.27 0.47 0.04; Ru(s) 4.09 0.47 0.05; Ru(s) 1.48 0.54 -0.13; Ru(s) 2.83 -1.85 -0.11; Ru(s) 0.16 -1.83 -0.14; Ru(s) -3.96 0.48 -0.13; O(l) 4.14 -5.70 1.20; O(l) -2.54 -3.31 1.12; O(l) 5.51 -3.40 1.19"}}, "notes": ["In RPBE the reactant lies above the free molecule at this structure, so barriers and rates from that state mean little there."], "doubts": ["The barrier to getting through the layer from the gas has no estimate here, and may be what limits this step."], "run_times": ["a search for a fragment's layers with the learned potential PET-MAD (137 atoms): 3,325 s on 16 vCPUs (AMD EPYC).", "anneals by molecular dynamics, and relaxations with a learned potential, and not DFT (112 atoms): 113 s on one shared H100.", "relaxations with a learned potential, and not DFT (112 atoms): 1 s on one shared H100.", "rev-vdW-DF2 relaxation of a slab in our DFT code, 4 runs (112 atoms): 83 to 99 s each on 16 vCPUs (AMD EPYC).", "rev-vdW-DF2 single point on a slab in our DFT code, with a search for lower electronic states, 3 runs (112 atoms): 66 to 700 s each on 16 vCPUs (AMD EPYC).", "a search for a fragment's poses with the learned potential PET-MAD (133 atoms): 1,183 s on 16 vCPUs (AMD EPYC).", "a search for a step's saddles with the learned potential PET-MAD, 2 runs (133 to 145 atoms): 1,164 to 1,980 s each on 16 vCPUs (AMD EPYC).", "a search for a fragment's poses among spectators with the learned potential PET-MAD (145 atoms): 1,047 s on 16 vCPUs (Intel Xeon).", "rev-vdW-DF2 search for a saddle and its ends in our DFT code, with the learned potential PET-MAD choosing the steps (145 atoms): 1,932 s on 16 vCPUs (AMD EPYC).", "r²SCAN+rVV10 single point on a slab in our DFT code, with a search for lower electronic states, 2 runs (112 to 145 atoms): 411 to 444 s each on 16 vCPUs (AMD EPYC).", "optB88-vdW single point on a slab in our DFT code, with a search for lower electronic states, 2 runs (112 to 145 atoms): 93 to 156 s each on 16 vCPUs (AMD EPYC).", "RPBE single point on a slab in our DFT code, with a search for lower electronic states, 2 runs (112 to 145 atoms): 111 to 119 s each on 16 vCPUs (AMD EPYC).", "a run of our DFT code that needed more memory (145 atoms): 1,304 s on 16 vCPUs (Intel Xeon).", "rev-vdW-DF2 single point on a slab in our DFT code, with a search for lower electronic states (145 atoms): 690 s on 32 vCPUs (Intel Xeon).", "rev-vdW-DF2 force constants of an adsorbate by finite differences in our DFT code, 6 runs (145 atoms): 1,798 to 3,006 s each on 16 vCPUs (AMD EPYC, Intel Xeon)."]}